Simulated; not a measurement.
{"formula": "K4Nb6O17", "space_group": "Pna2_1", "property": "cell", "units": {"volume": "Å³ per atom"}, "notes": ["A calculated cell leaves out zero-point and thermal expansion, unless its method names them.", "The starting structure is a measured one from the Crystallography Open Database, with 108 atoms in the primitive cell.", "A method without structure_from relaxed the crystal itself. Its time sums all of its runs on this crystal, with any search of magnetic orders. A method with structure_from starts from that ground state, whose runs its time leaves out, and so does one with relaxed_again_from, which then relaxes the crystal by its own method. Runs on elements and free atoms, which many crystals share, are mostly left out too. Machines differ, so like runs' times can differ severalfold. K-points are counted before symmetry."], "calculated": {"the local density approximation": [{"method": "LDA", "program": "our DFT code", "values": {"volume": 14.8}, "vCPU_hours": 2.9, "longest_run": "Our DFT code, LDA relaxation (108 atoms, 12 k-points, 12 steps): 2.9 min on 16 vCPUs (AMD EPYC)"}], "GGAs": [{"method": "BLYP", "program": "our DFT code", "values": {"volume": 16.61}, "vCPU_hours": 6.0, "longest_run": "Our DFT code, BLYP relaxation (108 atoms, 12 k-points, 14 steps): 6.0 min on 16 vCPUs (AMD EPYC)"}, {"method": "PBE", "program": "VASP 6.6.1", "values": {"volume": 16.1}}, {"method": "PBE", "program": "our DFT code", "values": {"volume": 16.1}, "vCPU_hours": 4.0, "longest_run": "Our DFT code, PBE single point (108 atoms, 12 k-points, spin-polarised): 3.9 min on 16 vCPUs (Intel Xeon)"}, {"method": "PBEsol", "program": "our DFT code", "values": {"volume": 15.46}, "vCPU_hours": 4.9, "longest_run": "Our DFT code, PBEsol single point with band energies (108 atoms, 12 k-points, bands at 26 k-points): 9.2 min on 16 vCPUs (Intel Xeon)"}, {"method": "PBEsol", "program": "VASP 6.6.1", "values": {"volume": 15.47}}, {"method": "revPBE", "program": "our DFT code", "values": {"volume": 16.67}, "vCPU_hours": 6.8, "longest_run": "Our DFT code, revPBE single point (108 atoms, 12 k-points, spin-polarised): 6.4 min on 16 vCPUs (Intel Xeon)"}, {"method": "RPBE", "program": "our DFT code", "values": {"volume": 16.8}, "vCPU_hours": 5.7, "longest_run": "Our DFT code, RPBE relaxation (108 atoms, 24 k-points, 2 steps): 7.9 min on 16 vCPUs (Intel Xeon)"}], "GGAs with dispersion forces": [{"method": "optB86b-vdW", "program": "VASP 6.6.1", "values": {"volume": 15.53}}, {"method": "optB88-vdW", "program": "VASP 6.6.1", "values": {"volume": 15.62}}, {"method": "PBE+D3", "program": "our DFT code", "values": {"volume": 15.59}, "vCPU_hours": 5.3, "longest_run": "Our DFT code, PBE+D3 single point with band energies (108 atoms, 12 k-points, bands at 37 k-points): 5.7 min on 16 vCPUs (Intel Xeon)"}, {"method": "rev-vdW-DF2", "program": "VASP 6.6.1", "values": {"volume": 15.6}}, {"method": "revPBE+D3", "program": "our DFT code", "values": {"volume": 15.68}, "vCPU_hours": 5.9, "longest_run": "Our DFT code, revPBE+D3 single point with band energies (108 atoms, 12 k-points, bands at 16 k-points): 7.5 min on 16 vCPUs (Intel Xeon)"}, {"method": "rVV10", "program": "VASP 6.6.1", "values": {"volume": 15.81}}, {"method": "vdW-DF3-opt2", "program": "VASP 6.6.1", "values": {"volume": 15.49}}], "meta-GGAs": [{"method": "LAK", "program": "VASP 6.6.1", "values": {"volume": 15.69}}, {"method": "MS2", "program": "VASP 6.6.1", "values": {"volume": 15.59}}, {"method": "r²SCAN", "program": "our DFT code", "values": {"volume": 15.58}, "vCPU_hours": 3.2, "longest_run": "Our DFT code, r²SCAN relaxation (108 atoms, 12 k-points, 11 steps): 3.0 min on 16 vCPUs (AMD EPYC)"}, {"method": "r²SCAN", "program": "VASP 6.6.1", "values": {"volume": 15.58}}, {"method": "r²SCAN+D3", "program": "our DFT code", "values": {"volume": 15.34}, "vCPU_hours": 6.2, "longest_run": "Our DFT code, r²SCAN+D3 relaxation (108 atoms, 12 k-points, 13 steps): 5.8 min on 16 vCPUs (AMD EPYC)"}, {"method": "r²SCAN+D4", "program": "our DFT code", "values": {"volume": 15.44}, "vCPU_hours": 5.0, "longest_run": "Our DFT code, r²SCAN+D4 single point with band energies (108 atoms, 12 k-points, bands at 17 k-points): 4.2 min on 16 vCPUs (Intel Xeon)"}, {"method": "r²SCAN+rVV10", "program": "our DFT code", "values": {"volume": 15.32}, "vCPU_hours": 5.6, "longest_run": "Our DFT code, r²SCAN+rVV10 single point with band energies (108 atoms, 12 k-points, bands at 26 k-points): 4.2 min on 16 vCPUs (AMD EPYC)"}], "hybrid functionals": [{"method": "B3LYP", "program": "our DFT code", "values": {"volume": 16.07}, "vCPU_hours": 12, "longest_run": "Our DFT code, B3LYP relaxation (108 atoms, 4 k-points, 10 steps): 12 min on 32 vCPUs (AMD EPYC)"}, {"method": "HSE06", "program": "our DFT code", "values": {"volume": 15.65}, "vCPU_hours": 8.5, "longest_run": "Our DFT code, HSE06 relaxation (108 atoms, 4 k-points, 9 steps): 6.6 min on 32 vCPUs (AMD EPYC)"}, {"method": "HSE06+D3", "program": "our DFT code", "values": {"volume": 15.03}, "vCPU_hours": 15, "longest_run": "Our DFT code, HSE06+D3 relaxation (108 atoms, 4 k-points, 13 steps): 11 min on 32 vCPUs (Intel Xeon)"}, {"method": "HSEsol", "program": "our DFT code", "values": {"volume": 15.21}, "vCPU_hours": 357, "longest_run": "Our DFT code, HSEsol single point with band energies, unfinished (108 atoms, 9 k-points, bands at 1 k-point): 10 h on 32 vCPUs (Intel Xeon)"}, {"method": "PBE0", "program": "our DFT code", "values": {"volume": 15.64}, "vCPU_hours": 10, "longest_run": "Our DFT code, PBE0 relaxation (108 atoms, 4 k-points, 8 steps): 7.7 min on 32 vCPUs (Intel Xeon)"}, {"method": "r²SCAN0", "program": "our DFT code", "values": {"volume": 15.34}, "vCPU_hours": 8.9, "longest_run": "Our DFT code, r²SCAN0 relaxation (108 atoms, 4 k-points, 9 steps): 7.7 min on 32 vCPUs (AMD EPYC)"}, {"method": "r²SCANh", "program": "our DFT code", "values": {"volume": 15.48}, "vCPU_hours": 9.8, "longest_run": "Our DFT code, r²SCANh relaxation (108 atoms, 4 k-points, 11 steps): 8.9 min on 32 vCPUs (Intel Xeon)"}]}, "without_a_value": [{"methods": ["HSE06 in VASP"], "why": "Our set-up doesn't run it: That cell is over our size limit for HSE06, which counts the cell's volume and its electrons."}, {"methods": ["AM05 in VASP", "BEEF-vdW in VASP", "vdW-DF2 in VASP", "vdW-DF-cx in VASP", "revTPSS in VASP", "SCAN in VASP"], "why": "It gave no result. It was stopped before it finished."}, {"methods": ["r²SCAN in ABINIT"], "why": "It gave no result. The electrons did not reach self-consistency."}, {"methods": ["r²SCAN-L in VASP"], "why": "Our set-up doesn't run it."}, {"methods": ["OFR2 in VASP"], "why": "Our set-up doesn't run it."}], "notes_on_the_results": {"notes_on_several_methods": [{"methods": "all", "note": "Its relaxed structure has space group Pnma."}]}}